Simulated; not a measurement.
{"formula": "IrSbXeF12", "space_group": "Cc", "property": "refractive index and optical absorption", "method": {"name": "r²SCAN+rVV10 by independent particles, moved to HSE06's gap, without excitons, local fields, phonons or spin–orbit coupling", "program": "dft", "known_error": "In our test on PbTe, whose gap spin–orbit coupling nearly closes, this method falsely made it a solar cell of 28% efficiency."}, "notes": ["Spin–orbit coupling, which is left out, may change the gap and this spectrum.", "The onsets share the error of HSE06's gap. In our one test on a magnet of a 4d or 5d metal HSE06's gap was about 2 eV wider than the measured one, and in 44 magnetic insulators of 3d metals it missed by 0.7 eV on average.", "Coordinates of k are in the reciprocal axes of the conventional cell.", "The remaining notes are on the crystal's structure and ground state.", "The ground state's two gaps alone don't show whether spin–orbit coupling has inverted the bands.", "Without a U, the gap in r²SCAN+rVV10 of a compound with moments on an open d shell can be several times too narrow.", "With spin–orbit coupling a gap in r²SCAN+rVV10 is usually too narrow, unless the bands are inverted, so it needn't be nearer the real one than the gap without.", "The magnetic orders were compared without spin–orbit coupling, which is strong on Ir, and can change which is lowest.", "r²SCAN+rVV10 can choose the wrong magnetic order, or give one to a crystal that really has none."], "caution": "Some of these results are doubtful; see the notes after them.", "values": {"refractive_index_at_long_wavelengths": 1.65, "electronic_permittivity": 2.71, "refractive_index_at_589_nm": 1.68, "refractive_index_at_589_nm_by_polarisation": {"nearly perpendicular to the bc plane": 1.6, "at 7° from c": 1.68, "along b": 1.77}, "birefringence_at_long_wavelengths": 0.154, "birefringence_at_589_nm": 0.173, "abbe_number": null, "onset_of_direct_absorption_at_1_per_μm_eV": 3.14, "onset_above_band_gap_eV": 0.87, "onset_of_direct_absorption_at_10_per_μm_eV": 3.85, "direct_absorption_at_589_nm_per_μm": 0, "efficiency_of_an_ideal_solar_cell_0.5_μm_thick_by_direct_absorption_percent": 2.0}, "structure": {"cell": {"a": 5.693, "b": 20.453, "c": 7.958, "beta": 89.72}, "sites": [["Ir", "4a", 0, 0.2504, 0], ["Sb", "4a", 0.2447, 0.416, 0.4169], ["Xe", "4a", 0.2448, 0.0848, 0.4175], ["F", "4a", 0.0132, 0.3908, 0.2635], ["F", "4a", 0.0139, 0.4247, 0.584], ["F", "4a", 0.2193, 0.3177, 0.0054], ["F", "4a", 0.2383, 0.1885, 0.9838], ["F", "4a", 0.2394, 0.4948, 0.8615], ["F", "4a", 0.2409, -0.0008, 0.3183], ["F", "4a", 0.2403, 0.1859, 0.5223], ["F", "4a", 0.2524, 0.3193, 0.4897], ["F", "4a", 0.4717, 0.392, 0.2572], ["F", "4a", 0.4788, 0.428, 0.5791], ["F", "4a", 0.4769, 0.2412, 0.2705], ["F", "4a", 0.4941, 0.2587, 0.7299]], "relaxed_in": "r²SCAN+rVV10", "starting_structure": "a calculated one from the Materials Project"}, "ground_state": {"method": "r²SCAN+rVV10", "program": "dft", "energy_above_hull_meV_per_atom": 39, "magnetic_order": "antiferromagnetic"}, "notes_on_the_results": {"notes": ["Spin–orbit coupling takes much of r²SCAN+rVV10's gap, so this spectrum, which lacks it, may be far from the real one.", "Every transition is moved up by 1.54 eV, which makes the least direct gap 2.28 eV, as in HSE06. That is also its band gap.", "The transition across r²SCAN+rVV10's least direct gap, at the zone-boundary point k = (0.5, 0.5, 0.5), is forbidden or nearly so: its Kane energy 2|p|²/m is under 0.01 eV. No transition at that point up to 3.0 eV higher has a mean Kane energy of 1 eV.", "Direct absorption that is under 1 per μm, but can still matter in a thick piece, begins at the least direct gap of 2.28 eV.", "Some polarisation reaches 1 per μm at 3.13 eV, but from 3.29 to 3.74 eV none does, and only at 3.88 eV do they all. The first polarisation lies along c and the last at 32° from c, 31° apart. In between, the strongest absorption falls back to 0.00 per μm, at 3.49 eV.", "Up to 9 eV, the mean ε₂, smoothed by 0.1 eV, has 9 peaks, of which the lowest in energy and the most prominent are 0.27 at 3.2 eV, 1.1 at 3.9 eV, 2.2 at 5.7 eV and 2.1 at 7.7 eV.", "The mean index rises by 0.0301 from 656 to 486 nm, for an Abbe number of 22.8, which doesn't count, since the crystal absorbs at or near those wavelengths.", "Sunlight (AM1.5G) offers 9.3 mA/cm² above the band gap of 2.28 eV, of which a film 500 nm thick on a mirror, with no reflection at its front, absorbs 1.1. With only the radiative loss of a perfect absorber with that gap, a film's efficiency would be 2.0%. That is as uncertain as the absorption near the edge.", "The shift exceeds the gap that it corrects, so the strength of the absorption near the edge is uncertain. Where that absorption is strong, the index is uncertain too, even at long wavelengths. In a magnet one shift for all transitions is crude, and those within an ion's own shell, which colour many such crystals, are missing. If p, d or f levels of Ir, Sb and Xe form a band edge, spin–orbit coupling mixes them, which can brighten a weak or forbidden transition, though not one that parity forbids, and can shrink the spread between polarisations.", "A weaker band lies below the main absorption, and the onset at 1 per μm may be either's.", "The remaining notes are on the crystal's structure and ground state.", "The crystal's relaxation moved far from the starting structure."]}, "run_times": {"this_property": ["HSE06 single point with band energies (30 atoms, 36 k-points, bands at 4 k-points, spin-polarised): 3.6 min on 32 vCPUs (Intel Xeon).", "r²SCAN+rVV10 single point with independent-particle optics (30 atoms, 108 k-points, 230 bands, k·p interpolation between the k-points, spin-polarised): 3.9 min on 16 vCPUs (AMD EPYC).", "r²SCAN+rVV10 single point with independent-particle optics (30 atoms, 108 k-points, 1 k-point for the optics, 50 empty bands, spin-polarised): 2.6 min on 16 vCPUs (AMD EPYC).", "Together these used 3.6 vCPU-hours."]}}